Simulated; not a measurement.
{"formula": "PdGeRuO6", "space_group": "P4_2nm", "property": "effective masses", "method": {"name": "r²SCAN without spin–orbit coupling or phonons, as the bare bands' conductivity masses, averaged over each edge's carriers at 300 K", "program": "The DFT code and BoltzTraP2 26.3.1"}, "notes": ["A carrier's mass is the harmonic mean over directions.", "The distance to the next band is the least at one k-point, among the states within 0.1 eV of the edge.", "The masses are averaged over magnetic domains.", "The moments are held in their order, which a real crystal may have lost at 300 K. Another order, even of nearly the same energy, can halve or double a heavy mass.", "The remaining notes are on the crystal's structure and ground state.", "r²SCAN can choose the wrong magnetic order, or give one to a crystal that really has none."], "caution": "Some of these results are doubtful; see the notes after them.", "structure": {"cell": {"a": 4.494, "c": 9.102}, "sites": [["Pd", "2a", 0, 0, 0], ["Ge", "2a", 0, 0, 0.3329], ["Ru", "2a", 0, 0, 0.6648], ["O", "4c", 0.1872, 0.1872, 0.4945], ["O", "4c", 0.1924, 0.1924, 0.1743], ["O", "4c", 0.1997, 0.1997, 0.8313]], "relaxed_in": "r²SCAN", "starting_structure": "a calculated one from the Alexandria database"}, "values": {"electron_mass_mₑ": 3.0, "electron_masses_by_direction_mₑ": {"in the ab plane": 2.5, "along c": 5.0}, "electron_density_of_states_mass_mₑ": 3.0, "effective_density_of_conduction_states_at_300_K_per_cm3": 1.3e+20, "distance_to_the_next_conduction_band_of_its_spin_eV": 0.02, "hole_mass_mₑ": 2.3, "hole_masses_by_direction_mₑ": {"in the ab plane": 8.6, "along c": 0.95}, "hole_density_of_states_mass_mₑ": 3.5, "effective_density_of_valence_states_at_300_K_per_cm3": 1.7e+20, "distance_to_the_next_valence_band_of_its_spin_eV": 0.03}, "ground_state": {"method": "r²SCAN", "program": "dft", "energy_above_hull_meV_per_atom": 26, "magnetic_order": "antiferromagnetic"}, "notes_on_the_results": {"notes": ["The gap of these bands, 0.53 eV, is well under HSE06's, 1.83, but HSE06 can overstate the gaps of such compounds, so either may be the nearer.", "The real crystal may be a metal, without these band edges.", "The magnetic cell is twice as large as the crystal's primitive cell. That folds the bands, so the next band can be the same one, brought from another wavevector.", "The remaining notes are on the crystal's structure and ground state.", "Without a U, the gap in r²SCAN of a compound with moments on an open d shell can be several times too narrow.", "The ground state leaves out spin–orbit coupling, which is strong on Ru, and can change or remove the moments, and with them the order and any gap."], "on_the_method": {"known_error": "We have no test on magnets or on bands as narrow as its electrons', whose masses depend strongly on the functional, and whose real carriers often hop as small polarons."}}, "run_times": {"this_property": ["r²SCAN single point with band energies, 5 runs (36 atoms, 108 k-points, spin-polarised): from 75 s (bands at 53 k-points) to 7.4 min (bands at 320 k-points) on 16 vCPUs, summing to 21 min.", "BoltzTraP2, band interpolation and Boltzmann transport (36 atoms, 20 bands, 556 irreducible k-points): 9 s on 4 vCPUs (AMD EPYC).", "Together these used 5.5 vCPU-hours."]}}